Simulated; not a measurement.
{"formula": "AcBeThN3", "space_group": "P2_1/m", "property": "spin–orbit splittings at the band edges", "method": {"name": "r²SCAN with spin–orbit coupling", "program": "dft", "known_error": "In our tests on 11 semiconductors with no atom heavier than tellurium, r²SCAN's split-off energies were typically 5% under the measured ones (in Carrier and Wei, arXiv:cond-mat/0403409), while its gaps are usually too narrow, and its spin splittings have had only one test against measurement (Sakano et al., arXiv:1205.3005)."}, "notes": ["The bands, and so the gap, were made self-consistent with spin–orbit coupling, with no atom moved.", "The crystal has an inversion, which with time reversal keeps every level twofold, so no band's spins are split.", "Coordinates of k are in the reciprocal axes of the conventional cell.", "The remaining notes are on the crystal's structure and ground state.", "With spin–orbit coupling a gap in r²SCAN is usually too narrow, so it needn't be nearer the real one than the gap without."], "values": {"r²SCAN_gap_without_the_coupling_eV": 0.96, "r²SCAN_gap_with_the_coupling_eV": 0.82, "valence_top_at": "near k = (0.5, 0.49, 0)", "conduction_bottom_at": "Γ", "valence_spin_splitting_meV": 0, "valence_spin_splitting_coefficient_α_eV_Å": 0, "conduction_spin_splitting_meV": 0, "conduction_spin_splitting_coefficient_α_eV_Å": 0}, "structure": {"cell": {"a": 7.162, "b": 3.568, "c": 7.674, "beta": 100.86}, "sites": [["Be", "2e", 0.1041, 0.25, 0.0655], ["Ac", "2e", 0.7188, 0.25, 0.1737], ["Th", "2e", 0.6913, 0.25, 0.6549], ["N", "2e", 0.343, 0.25, 0.1273], ["N", "2e", 0.3481, 0.25, 0.5755], ["N", "2e", 0.9923, 0.25, 0.855]], "relaxed_in": "r²SCAN", "starting_structure": "a calculated one from the Alexandria database"}, "ground_state": {"method": "r²SCAN", "program": "dft", "energy_above_hull_meV_per_atom": 17, "magnetic_order": "none"}, "notes_on_the_results": {"notes": ["Without the coupling, neither edge is a threefold level that lies clear of the other bands, so no split-off energy is given.", "The remaining notes are on the crystal's structure and ground state.", "At its size, the gap in r²SCAN is typically 20 to 40% too narrow, by our tests, and can be under half the real one."]}, "run_times": {"this_property": ["r²SCAN+SOC single point with band energies (12 atoms, 80 k-points, with a search for the band edges over many further k-points): 1.9 min on 16 vCPUs (AMD EPYC)."]}}